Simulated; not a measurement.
{"formula": "K2O2", "space_group": "Cmce", "property": "relaxed structure and ground state", "method": {"name": "r²SCAN0", "program": "dft", "in_general": "The crystal is relaxed with density functional theory in a plane-wave PAW code, using r²SCAN0, a hybrid of r²SCAN with a quarter of exact exchange, with spin. DFT starts from a learned potential's guess (PET-MAD or PET-OMat) where that lies near the starting structure, and from the starting structure too where the guess goes far. A few collinear magnetic orders are tried wherever a moment survives, and the relaxation keeps the starting symmetry unless such an order lowers it. All this is at 0 K, for perfectly ordered crystals, without zero-point energy, spin–orbit coupling, a Hubbard U or long-range dispersion forces. Here r²SCAN relaxes each crystal first and searches its magnetic orders. r²SCAN0 then relaxes it again on a coarser k-mesh, and its energy is corrected to the usual mesh by the change that r²SCAN shows between the two. In HSE06, where we tested it, that leaves an error of about 2 meV per atom in an insulator, and up to 20 in a metal. Where both functionals give a crystal no moments and a gap of over 0.15 eV, and r²SCAN shows that the coarser mesh displaces its structure, that is corrected in the same way."}, "notes": ["Its formula, as written here, counts as 2 formula units."], "structure": {"cell": {"a": 6.649, "b": 6.929, "c": 6.424}, "sites": [["K", "8e", 0.25, 0.1596, 0.25], ["O", "8f", 0, 0.0861, 0.5676]], "relaxed_in": "r²SCAN0", "starting_structure": "a measured one from the Crystallography Open Database", "before_relaxation": {"space_group": "Cmce", "cell": {"a": 6.736, "b": 7.001, "c": 6.479}, "sites": [["K", "8e", 0.25, 0.16, 0.25], ["O", "8f", 0, 0.088, 0.566]]}}, "values": {"volume_Å3_per_atom": 18.5, "density_g_per_cm3": 2.47, "formation_energy_eV_per_atom": -1.132, "band_gap_eV": 5.07, "least_direct_gap_eV": 5.18, "magnetic_order": "none"}, "measured": ["Measured at an unlisted temperature: a = 6.736 Å, b = 7.001 Å and c = 6.479 Å (Wyckoff, Crystal Structures, volume 1, 1963; COD 9008989). The relaxed volume is 3.1% smaller. In the measured cell, the relaxed fractional coordinates put every atom within 0.02 Å of its measured place."], "notes_on_the_results": {"notes": ["Relaxed K₂O₂ (its formula unit is taken as KO): space group Cmce, 8 atoms in the primitive cell, 18.50 Å³ per atom, 2.47 g/cm³", "Neighbours: K has 6 O (2 at 2.65, 2 at 2.68 and 2 at 2.69 Å). O has 1 O at 1.48 Å and 6 K (2 at 2.65, 2 at 2.68 and 2 at 2.69 Å). The shortest K–K distance is 3.32 Å.", "Formation energy: −1.132 eV per atom, from bcc K (space group Im-3m) and O₂ molecules.", "Magnetism: no moments.", "r²SCAN had relaxed the crystal to 18.78 Å³ per atom.", "Band gap (r²SCAN0): 5.07 eV, indirect, from the zone-boundary point k = (0, 1, 0) to a point near k = (0, 0.29, 0). The least direct gap is 5.18 eV, at a point near k = (0, 0.29, 0). On this structure r²SCAN's gap is 2.94 eV, and its least direct gap is 3.01 eV. Here k is in the reciprocal axes of the conventional cell."]}, "run_times": {"this_calculation": ["r²SCAN single point, 4 runs (8 atoms): from 4 s (32 k-points) to 8 s (256 k-points) on 4 vCPUs (AMD EPYC), summing to 28 s.", "r²SCAN relaxation (8 atoms, 72 k-points, 5 steps): 8 s on 4 vCPUs (AMD EPYC).", "r²SCAN0 relaxation (8 atoms, 32 k-points, 4 steps): 12 s on 16 vCPUs (AMD EPYC).", "r²SCAN single point with band energies, 3 runs (8 atoms, 72 k-points): from 4 s (bands at 7 k-points) to 7 s (bands at 101 k-points) on 4 vCPUs (AMD EPYC), summing to 17 s.", "r²SCAN0 single point with band energies (8 atoms, 64 k-points, bands at 2 k-points): 10 s on 16 vCPUs (AMD EPYC).", "Together these used 9.4 vCPU-minutes."]}}